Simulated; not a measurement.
{"formula": "CsRbY2S4", "space_group": "P-6m2", "property": "effective masses", "method": {"name": "r²SCAN+rVV10 without spin–orbit coupling or phonons, as the bare bands' conductivity masses, averaged over each edge's carriers at 300 K", "program": "The DFT code and BoltzTraP2 26.3.1", "known_error": "In our tests against HSE06 with spin–orbit coupling, r²SCAN's mean masses were 8% off for the electrons of 12 semiconductors and 13% off for the holes of nine, which were mostly too light."}, "notes": ["A carrier's mass is the harmonic mean over directions.", "The distance to the next band is the least at one k-point, among the states within 0.1 eV of the edge.", "Spin–orbit coupling splits a degenerate valence top, and can make the holes' density-of-states mass lighter.", "The remaining notes are on the crystal's structure and ground state.", "The gap in r²SCAN+rVV10 is typically 20 to 30% too narrow, by our tests."], "structure": {"cell": {"a": 4.051, "c": 15.622}, "sites": [["Cs", "1a", 0, 0, 0], ["Rb", "1d", "1/3", "2/3", 0.5], ["Y", "2i", "2/3", "1/3", 0.2566], ["S", "2g", 0, 0, 0.351], ["S", "2h", "1/3", "2/3", 0.1623]], "relaxed_in": "r²SCAN+rVV10", "starting_structure": "a calculated one from the Open Quantum Materials Database"}, "values": {"electron_mass_mₑ": 0.55, "electron_masses_by_direction_mₑ": {"in the ab plane": 0.51, "along c": 0.65}, "electron_density_of_states_mass_mₑ": 1.3, "effective_density_of_conduction_states_at_300_K_per_cm3": 3.6e+19, "conduction_bottom_at": "M", "distance_to_the_next_conduction_band_eV": 0.29, "hole_mass_mₑ": 1.2, "hole_masses_by_direction_mₑ": {"in the ab plane": 0.84, "along c": 20}, "hole_density_of_states_mass_mₑ": 3.8, "effective_density_of_valence_states_at_300_K_per_cm3": 1.8e+20, "valence_top_at": "A", "distance_to_the_next_valence_band_eV": 0.0}, "ground_state": {"method": "r²SCAN+rVV10", "program": "dft", "energy_above_hull_meV_per_atom": 0, "magnetic_order": "none"}, "notes_on_the_results": {"notes": ["Two bands meet at the valence top, to within 5 meV."]}, "run_times": {"this_property": ["r²SCAN+rVV10 single point with band energies, 2 runs (8 atoms, 72 k-points): 9 s (bands at 28 k-points) and 12 s (bands at 9 k-points) on 4 vCPUs (Intel Xeon).", "r²SCAN+rVV10 single point with band energies, 4 runs (8 atoms, 72 k-points): from 9 s (bands at 182 k-points) to 15 s (bands at 320 k-points) on 16 vCPUs (Intel Xeon), summing to 48 s.", "BoltzTraP2, band interpolation and Boltzmann transport (8 atoms, 8 bands, 308 irreducible k-points): 22 s on 4 vCPUs (Intel Xeon).", "Together these used 16 vCPU-minutes."]}}